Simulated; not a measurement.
{"formula": "C18H14OS2", "space_group": "P-1", "property": "Bader charges", "method": {"name": "r²SCAN+rVV10, with Bader's analysis of the density", "program": "our DFT code", "known_error": "In our tests on over 100 crystals, our DFT code's and VASP's mean charges of an element differed by 0.01 e in the median, and by about 0.3 e at most, in perchlorates, where our DFT code's match a calculation with all the electrons."}, "notes": ["Sites are numbered by element in the order of the structure's list, and are given only where an element's atoms differ by 0.05 e or more.", "A Bader charge is not an oxidation state: in a salt it's usually smaller, and in an alloy it also counts how the atoms share the space.", "Our own script averages the atoms' charges, and gives any maximum of the density on a bond between two like atoms of a non-metal or metalloid to those atoms.", "The remaining notes are on the crystal's structure and ground state.", "In a crystal of molecules, the gap in r²SCAN+rVV10 was typically 35 to 45% narrower than by G₀W₀ in our tests."], "structure": {"cell": {"a": 9.321, "b": 9.677, "c": 10.172, "alpha": 63.68, "beta": 65.28, "gamma": 62.19}, "sites": [["C", "2i", 0.0316, 0.0032, 0.2643], ["C", "2i", 0.032, 0.161, 0.1751], ["C", "2i", 0.0671, 0.7223, 0.9384], ["C", "2i", 0.0627, 0.4774, 0.6572], ["C", "2i", 0.0619, 0.084, 0.7279], ["C", "2i", 0.0894, 0.3136, 0.6919], ["C", "2i", 0.1465, 0.1987, 0.1999], ["C", "2i", 0.1868, 0.5107, 0.6681], ["C", "2i", 0.2301, 0.0741, 0.3044], ["C", "2i", 0.2161, 0.0364, 0.7507], ["C", "2i", 0.2323, 0.1849, 0.7333], ["C", "2i", 0.3296, 0.3844, 0.7121], ["C", "2i", 0.3506, 0.8773, 0.7607], ["C", "2i", 0.3542, 0.2208, 0.7451], ["C", "2i", 0.4059, 0.8155, 0.0086], ["C", "2i", 0.422, 0.3709, 0.3046], ["C", "2i", 0.4301, 0.363, 0.1705], ["C", "2i", 0.4412, 0.7793, 0.8676], ["H", "2i", 0.0024, 0.6378, 0.026], ["H", "2i", 0.0489, 0.4258, 0.3754], ["H", "2i", 0.0842, 0.7868, 0.9927], ["H", "2i", 0.1666, 0.3153, 0.1402], ["H", "2i", 0.1928, 0.6495, 0.885], ["H", "2i", 0.1717, 0.6369, 0.6431], ["H", "2i", 0.3233, 0.0725, 0.3424], ["H", "2i", 0.3008, 0.9299, 1.0156], ["H", "2i", 0.3362, 0.4638, 0.3602], ["H", "2i", 0.3747, 0.7169, 0.1103], ["H", "2i", 0.3473, 0.4572, 0.0994], ["H", "2i", 0.4227, 0.4158, 0.7199], ["H", "2i", 0.4651, 0.1237, 0.7785], ["H", "2i", 0.4839, 0.1746, 0.9874], ["O", "2i", 0.016, 0.7471, 0.3092], ["S", "2i", 0.1737, 0.9054, 0.3731], ["S", "2i", 0.4273, 0.7952, 0.6141]], "relaxed_in": "r²SCAN+rVV10", "starting_structure": "a measured one from the Crystallography Open Database"}, "values": {"mean_charges_e": {"C": -0.01, "H": 0.06, "O": -1.15, "S": 0.26}, "charges_of_unlike_sites_e": {"C1": -0.19, "C2": 0.03, "C3": -0.01, "C4": 0.0, "C5": 0.44, "C6": 0.43, "C7": 0.0, "C8": -0.04, "C9": -0.3, "C10": 0.05, "C11": -0.01, "C12": -0.04, "C13": -0.21, "C14": -0.03, "C15": -0.02, "C16": -0.3, "C17": -0.02, "C18": 0.02, "H1": 0.03, "H2": 0.08, "H3": 0.03, "H4": 0.06, "H5": 0.03, "H6": 0.07, "H7": 0.11, "H8": 0.04, "H9": 0.11, "H10": 0.03, "H11": 0.06, "H12": 0.05, "H13": 0.06, "H14": 0.03}, "mean_basin_volumes_Å3": {"C": 10.6, "H": 6.7, "O": 15.0, "S": 24.4}}, "ground_state": {"method": "r²SCAN+rVV10", "program": "our DFT code", "energy_above_hull_meV_per_atom": 181, "magnetic_order": "none"}, "notes_on_the_results": {"notes": ["The remaining notes are on the crystal's structure and ground state.", "Its volume ends 7% smaller than in the measured structure from which it began. The calculation leaves out thermal and zero-point expansion."]}, "run_times": {"this_property": ["Our DFT code, r²SCAN+rVV10 single point with Bader charges (70 atoms, 60 k-points): 63 s on 16 vCPUs (Intel Xeon)."]}}